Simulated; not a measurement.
{"formula": "MgCdSe2", "space_group": "P-4m2", "property": "dielectric response", "method": {"name": "r²SCAN perturbation theory for the field, and r²SCAN+rVV10 finite displacements for the vibrations, at 0 K", "program": "dft", "known_error": "In our tests against measurements, in r²SCAN, electronic permittivities of main-group and closed-shell compounds were typically 4% too high (65 crystals), and static ones under 20 were 4% off (85, mostly measured at room temperature)."}, "notes": ["The indices and the reflectance, at normal incidence, hold well below the gap and above the vibrations, and the polarisability is by Clausius and Mossotti's relation. A single permittivity is a mean over directions, and the single index and the reflectance follow from the mean electronic permittivity. The principal indices are listed lowest first, and the birefringence is their spread.", "Tensors have x along a and y in the plane of a and b, and a Born tensor is that of the atom at its site's listed position, with a row for each direction of the field.", "The listed frequencies are harmonic, at Γ and transverse, with each degenerate set given once. Stability away from Γ wasn't calculated.", "The static permittivity is for a cell that keeps its shape, so it leaves out any part from a piezoelectric strain.", "The remaining notes are on the crystal's structure and ground state.", "The gap in r²SCAN+rVV10 is typically 20 to 30% too narrow, by our tests."], "structure": {"cell": {"a": 4.259, "c": 5.991}, "sites": [["Mg", "1a", 0, 0, 0], ["Cd", "1c", 0.5, 0.5, 0.5], ["Se", "2g", 0, 0.5, 0.2388]], "relaxed_in": "r²SCAN+rVV10", "starting_structure": "a calculated one, made by putting other elements into a structure from the Materials Project or the Crystallography Open Database and relaxing it with the learned potential PET-OMat"}, "values": {"static_permittivity": 8.0, "electronic_permittivity": 5.18, "ionic_permittivity": 2.83, "refractive_index": 2.28, "principal_refractive_indices": [2.268, 2.279, 2.279], "birefringence": 0.012, "reflectance_below_the_gap": 0.152, "electronic_polarisability_Å3_per_formula_unit": 15.1, "static_permittivity_tensor": [[8.05, 0, 0], [0, 8.05, 0], [0, 0, 7.9]], "electronic_permittivity_tensor": [[5.19, 0, 0], [0, 5.19, 0], [0, 0, 5.14]], "born_charges_e": [{"site": "Mg", "mean": 1.91, "tensor": [[1.85, 0, 0], [0, 1.85, 0], [0, 0, 2.01]]}, {"site": "Cd", "mean": 2.15, "tensor": [[2.21, 0, 0], [0, 2.21, 0], [0, 0, 2.05]]}, {"site": "Se", "mean": -2.03, "tensor": [[-2.15, 0, 0], [0, -1.91, 0], [0, 0, -2.03]]}], "infrared_active_frequencies_cm-1": [58, 162, 174, 280, 288], "permittivity_that_each_adds": [0.22, 0.52, 0.96, 0.73, 0.4], "other_optical_frequencies_cm-1": [174], "highest_polar_longitudinal_frequency_cm-1": 323}, "ground_state": {"method": "r²SCAN+rVV10", "program": "dft", "energy_above_hull_meV_per_atom": 14, "magnetic_order": "none"}, "notes_on_the_results": {"notes": ["Of the 2.83 that the ions add to the mean permittivity, 0.96 comes from the vibration at 174 cm⁻¹ (kinetic energy 68% Se and 32% Cd), 0.73 from that at 280 cm⁻¹ (76% Mg and 24% Se) and 0.52 from that at 162 cm⁻¹ (61% Cd and 38% Se). The lowest vibration that adds 0.1 or more is at 58 cm⁻¹ (54% Se, 30% Cd and 16% Mg), and adds 0.22. The polar vibrations' mean frequency, weighted by what each adds and taken over inverse squares, is 147 cm⁻¹.", "The lowest optical vibration's kinetic energy is 54% Se, 30% Cd and 16% Mg, and the highest one's 90% Mg."]}, "run_times": {"this_property": ["r²SCAN+rVV10 finite-difference Γ-point phonons with their ground state (4 atoms, 150 k-points): 59 s on 4 vCPUs (AMD EPYC).", "r²SCAN DFPT permittivity and Born charges with their ground state (4 atoms, 150 k-points, 600-point k-mesh for the field's response in a reduced basis): 76 s on 4 vCPUs (AMD EPYC).", "Together these used 9.0 vCPU-minutes."]}}